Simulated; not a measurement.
{"formula": "BaSr2Au2", "space_group": "P4/mbm", "property": "electric field gradients and quadrupole couplings", "method": {"name": "r²SCAN", "program": "dft", "known_error": "These runs use's own PAW data, which differ from the ground state's."}, "notes": ["The gradients are for atoms at rest. Vzz is the tensor's principal value of largest size. A coupling is the size of eQVzz/h, for the isotope's tabulated quadrupole moment Q (Stone, IAEA, INDC(NDS)-0833, 2021).", "Spin–orbit coupling is left out, which can move the gradients at and beside Au. In our tests it moved some heavy elements' by next to nothing, and Bi's in Bi₂Se₃ by over half."], "caution": "Some of these results are doubtful; see the notes after them.", "values": {"sites": {"Ba": {"Vzz_1e21_V_per_m2": 5.48, "asymmetry": 0.0, "isotope": "137Ba", "quadrupole_coupling_size_MHz": 31.3, "highest_NQR_line_MHz": 15.6}, "Sr": {"Vzz_1e21_V_per_m2": 4.15, "asymmetry": 0.14, "isotope": "87Sr", "quadrupole_coupling_size_MHz": 30.6, "highest_NQR_line_MHz": 5.09}, "Au": {"Vzz_1e21_V_per_m2": 14.7, "asymmetry": 0.48, "Vzz_axis": "at right angles to c", "isotope": "197Au", "quadrupole_coupling_size_MHz": 194, "highest_NQR_line_MHz": 101}}}, "structure": {"cell": {"a": 8.509, "c": 4.645}, "sites": [["Ba", "2a", 0, 0, 0], ["Sr", "4h", 0.1597, 0.6597, 0.5], ["Au", "4g", 0.3739, 0.8739, 0]], "relaxed_in": "r²SCAN", "starting_structure": "a calculated one from the Alexandria database"}, "ground_state": {"method": "r²SCAN", "program": "dft", "energy_above_hull_meV_per_atom": 48, "magnetic_order": "none"}, "notes_on_the_results": {"notes": ["By Löwdin's projections in the DFT code, Au's d orbitals hold 9.71 electrons, and dxy + dx²−y² − (dxz + dyz)/2 − dz² is +0.01, with z along the axis of Vzz. These counts move charge from anions to cations, so they compare only between sites with like neighbours, and to about 0.03 electron. A positive imbalance makes Vzz more positive, but uneven p orbitals, which aren't counted, often outweigh it.", "The gradient at Au is less sure than the known error says. Those of linear gold(I) were 11 to 38% too small, and those of square-planar gold(III) up to 1.9 mm/s off, most of all where the measured one is near zero.", "At Ba and Sr, a coarser mesh of k-points may change the gradient by up to a quarter, or by 0.04 × 10²¹ V/m² where it is small.", "The remaining notes are on the crystal's structure and ground state.", "Another structure of this formula, one from Alexandria in space group P2_1/m, lies 22 meV per atom below the crystal."]}, "run_times": {"this_property": ["r²SCAN single point with electric field gradients (10 atoms, 1,176 k-points): 2.3 min on 4 vCPUs (Intel Xeon).", "r²SCAN single point with electric field gradients on a coarser k-mesh as a check (10 atoms, 576 k-points): 80 s on 4 vCPUs (Intel Xeon).", "r²SCAN single point (10 atoms, 252 k-points): 45 s on 4 vCPUs (Intel Xeon).", "Together these used 18 vCPU-minutes."]}}